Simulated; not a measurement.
{"formula": "CsRbNaBi", "space_group": "P6_3mc", "property": "spin–orbit splittings at the band edges", "method": {"name": "r²SCAN with spin–orbit coupling", "program": "dft", "known_error": "In our tests on 11 semiconductors with no atom heavier than tellurium, r²SCAN's split-off energies were typically 5% under the measured ones (in Carrier and Wei, arXiv:cond-mat/0403409), while its gaps are usually too narrow, and its spin splittings have had only one test against measurement (Sakano et al., arXiv:1205.3005)."}, "notes": ["The bands, and so the gap, were made self-consistent with spin–orbit coupling, with no atom moved.", "The remaining notes are on the crystal's structure and ground state.", "Without spin–orbit coupling, the gap in r²SCAN+rVV10 of a compound of Pb, Bi or Po can be far wider than the real one, as it is in PbTe and Bi₂Te₃.", "With spin–orbit coupling a gap in r²SCAN+rVV10 is usually too narrow, so it needn't be nearer the real one than the gap without."], "caution": "The crystal's structure or ground state is in some doubt; see the notes after the results.", "structure": {"cell": {"a": 5.825, "c": 12.158}, "sites": [["Cs", "2b", "1/3", "2/3", 0], ["Rb", "2b", "1/3", "2/3", 0.3278], ["Na", "2a", 0, 0, 0.1707], ["Bi", "2b", "1/3", "2/3", 0.6673]], "relaxed_in": "r²SCAN+rVV10", "starting_structure": "a calculated one from the Open Quantum Materials Database"}, "values": {"r²SCAN_gap_without_the_coupling_eV": 0.42, "r²SCAN_gap_with_the_coupling_eV": 0.0}, "ground_state": {"method": "r²SCAN+rVV10", "program": "dft", "energy_above_hull_meV_per_atom": 10, "magnetic_order": "none"}, "notes_on_the_results": {"notes": ["With the coupling any gap is under 0.05 eV in this functional, so there are no band edges to tell of.", "The remaining notes are on the crystal's structure and ground state.", "Another structure of this formula, one from OQMD in space group P-3m1, lies 6 meV per atom below the crystal."]}, "run_times": {"this_property": ["r²SCAN single point, 2 runs (8 atoms): 12 s (32 k-points) and 18 s (147 k-points) on 4 vCPUs (Intel Xeon).", "r²SCAN single point with band energies, 2 runs (8 atoms, 81 k-points): 18 s (bands at 3 k-points) and 29 s (bands at 56 k-points) on 4 vCPUs (Intel Xeon).", "r²SCAN+SOC single point with band energies (8 atoms, 75 k-points, with a search for the band edges over many further k-points): 41 s on 16 vCPUs (Intel Xeon).", "Together these used 16 vCPU-minutes."]}}